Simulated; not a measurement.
{"material": "amorphous Si₅₇Al₄₃ oxynitride with 10% N", "family": "silicate glasses and oxynitrides", "design": {"base": "Al", "second": "Si", "second_percent": 57, "third": null, "third_percent": 0, "fourth": null, "fourth_percent": 0, "nitrogen": 10}, "nominal_atomic_percent": {"Al": 15.93, "N": 6.3, "O": 56.67, "Si": 21.11}, "method": "One cell of this glass, which learned potentials quenched from the melt and DFT then relaxed. One cell's values scatter about the glass's. Springs kept the hot anions from pairing. So fast a quench leaves more disorder than a real glass has, and the composition may really crystallise or unmix. VASP then calculated the cells in r²SCAN+rVV10 at one k-point, without spin. A cell counts as relaxed if no force is over 0.15 eV/Å. A learned potential proposes how the ions follow a strain or a field, and directions in which it slides are pinned. That can leave one cell's modulus a fifth too high. The moduli are Voigt's averages, an upper bound. Neighbours are counted within 1.32 times the cation's usual distance to its three nearest anions, and their means are over the cations. The mean bond length averages each kind of bond's median. The formation energy is from the elements' crystals and molecules, whose runs had their own cutoff and k-meshes, with no correction. The electrons' responses are plain r²SCAN's. The spectrum is of independent electrons on a finer mesh, with the empty bands raised by HSE06's shift. Tauc's line is fitted where α is 30,000 to 200,000 per cm, and no gap is given where it ends well below the cells' lowest transitions. The index is at 633 nm, from ε∞ in a finite field, with that spectrum's dispersion.", "check_against_measurements": {"summary": "Against measurements on dense films and bulk glasses of oxides and oxynitrides, this method's mean error, and its root-mean-square error in a change, were: density 1% low and 5% (45 cases); Young's modulus 18% low and 21% (29 cases); index 1% high and 3% (34 cases); dielectric constant κ 3% low and 37% (76 cases); Tauc gap 13% low and 23% (31 cases, and 1 with no value). Over amorphous materials of all sorts, they were 1% high and 2% for 50 bond lengths, and 1% high and 13% for 53 coordination numbers. No formation energy or thermal conductivity was compared.", "properties": {"density": {"bar": "met", "least_change_taken_as_resolved": "12%"}, "Young's modulus": {"bar": "missed, with an error in a change of 21% (23% among films), against a bar of 11% and 64% for predicting no change", "least_change_taken_as_resolved": "26%"}, "refractive index": {"bar": "missed, with an error in a change of 4.1% among films, against a bar of 3.5% and 19% for predicting no change", "least_change_taken_as_resolved": "7%"}, "dielectric constant κ": {"bar": "missed, with an error in a change of 37% (45% among films), against a bar of 15% and 90% for predicting no change", "least_change_taken_as_resolved": "45%"}, "Tauc gap": {"bar": "missed, with an error in a change of 23%, against a bar of 9% and 39% for predicting no change", "least_change_taken_as_resolved": "26%"}, "mean bond length": {"bar": "missed, with an error in a change of 2.7% among films, against a bar of 2% and 22% for predicting no change", "least_change_taken_as_resolved": "4%"}, "mean coordination number": {"bar": "missed, with an error in a change of 13% (15% among films), against a bar of 10% and 69% for predicting no change", "least_change_taken_as_resolved": "17%"}}}, "atoms_in_the_cell": {"Al": 16, "N": 6, "O": 57, "Si": 21}, "density_g_per_cm3": 2.751, "youngs_modulus_gpa": 117.891, "mean_coordination": 4.162, "mean_bond_length_angstrom": 1.716, "formation_energy_ev_per_atom": -2.831, "static_dielectric_constant": 6.106, "refractive_index": 1.621, "tauc_gap_ev": 5.867, "bulk_modulus_gpa": 82.005, "shear_modulus_gpa": 46.767, "electronic_dielectric_constant": 2.59, "hse06_gap_between_levels_at_gamma_ev": 4.808, "failures": [], "structure_from_the_learned_potential": {"cubic_cell_side_angstrom": 10.688, "positions_angstrom": {"Al": [[3.46, 8.758, 2.376], [0.52, 0.151, 8.141], [5.402, 0.718, 9.7], [9.166, 1.574, 4.52], [7.121, 5.89, 3.122], [8.608, 3.317, 1.855], [5.546, 6.505, 0.927], [2.535, 6.28, 10.26], [3.747, 5.546, 2.601], [3.407, 7.627, 5.039], [1.462, 10.253, 0.704], [1.572, 7.986, 7.197], [7.313, 3.323, 4.645], [2.875, 0.092, 8.498], [10.679, 3.662, 9.901], [4.286, 4.21, 5.427]], "N": [[3.847, 1.357, 3.301], [5.513, 0.566, 0.786], [7.359, 1.527, 4.373], [5.165, 9.692, 2.928], [7.436, 9.445, 5.147], [4.952, 8.353, 0.792]], "O": [[3.409, 3.193, 6.562], [10.574, 5.431, 4.976], [7.586, 2.962, 0.54], [3.55, 5.738, 5.835], [9.532, 0.206, 8.078], [10.32, 5.274, 9.528], [3.74, 5.814, 0.832], [1.574, 8.683, 1.553], [7.862, 4.263, 3.128], [0.359, 0.732, 1.317], [9.63, 2.203, 2.922], [8.399, 7.012, 9.005], [4.445, 9.96, 9.063], [3.427, 4.07, 3.732], [7.466, 9.433, 1.026], [9.075, 3.232, 5.424], [3.07, 10.457, 1.342], [1.553, 2.828, 2.512], [7.167, 0.765, 6.91], [3.506, 2.348, 0.874], [1.559, 7.475, 5.431], [4.339, 3.896, 9.699], [0.266, 6.969, 3.048], [5.106, 0.223, 5.458], [9.348, 2.708, 9.214], [6.807, 3.607, 8.753], [5.683, 7.716, 9.056], [9.827, 7.977, 0.847], [3.26, 7.11, 3.244], [6.24, 5.557, 10.355], [5.95, 4.123, 5.194], [3.346, 7.697, 7.144], [9.014, 9.022, 2.997], [2.985, 7.935, 9.786], [10.241, 3.369, 0.967], [9.84, 8.081, 5.235], [5.129, 5.472, 7.847], [2.618, 5.661, 8.585], [5.5, 5.684, 2.54], [7.193, 1.148, 9.329], [9.84, 0.04, 4.889], [7.058, 7.453, 6.884], [9.266, 5.269, 7.186], [3.858, 1.533, 9.125], [3.069, 9.446, 4.246], [1.706, 1.397, 7.549], [7.478, 6.797, 4.492], [0.649, 3.616, 6.75], [1.18, 6.254, 0.661], [1.686, 3.148, 9.84], [1.713, 9.701, 7.465], [1.79, 2.142, 4.924], [0.166, 7.332, 7.953], [7.445, 9.43, 8.643], [7.536, 6.955, 1.75], [1.476, 10.667, 9.684], [5.126, 7.885, 5.154]], "Si": [[0.199, 6.992, 4.654], [1.917, 2.623, 6.487], [9.739, 6.259, 8.427], [6.683, 7.884, 5.372], [4.306, 10.524, 4.098], [0.528, 7.414, 1.516], [5.904, 9.706, 1.442], [3.675, 6.109, 7.448], [7.817, 2.725, 9.662], [7.163, 7.848, 8.402], [9.042, 9.339, 4.58], [0.238, 2.183, 1.898], [8.455, 8.314, 1.663], [4.484, 8.472, 9.829], [4.101, 1.025, 1.618], [7.953, 0.165, 8.157], [10.057, 4.395, 6.105], [3.235, 2.81, 10.03], [2.688, 2.557, 3.624], [6.751, 0.32, 5.377], [5.649, 4.678, 9.175]]}}, "structure_relaxed_by_dft": {"cubic_cell_side_angstrom": 10.679, "positions_angstrom": {"Al": [[3.464, 8.743, 2.367], [0.516, 0.153, 8.145], [5.401, 0.715, 9.683], [9.162, 1.577, 4.521], [7.114, 5.88, 3.123], [8.606, 3.314, 1.855], [5.549, 6.497, 0.927], [2.531, 6.256, 10.25], [3.743, 5.53, 2.592], [3.401, 7.621, 5.025], [1.46, 10.239, 0.71], [1.573, 7.984, 7.193], [7.312, 3.331, 4.646], [2.871, 0.085, 8.495], [10.678, 3.667, 9.896], [4.287, 4.215, 5.425]], "N": [[3.843, 1.349, 3.297], [5.502, 0.562, 0.781], [7.351, 1.537, 4.373], [5.171, 9.671, 2.934], [7.428, 9.441, 5.148], [4.933, 8.339, 0.803]], "O": [[3.417, 3.197, 6.561], [10.575, 5.426, 4.98], [7.587, 2.957, 0.537], [3.541, 5.74, 5.821], [9.519, 0.174, 8.075], [10.288, 5.277, 9.539], [3.744, 5.798, 0.823], [1.584, 8.663, 1.554], [7.86, 4.26, 3.125], [0.354, 0.721, 1.327], [9.623, 2.21, 2.926], [8.389, 7.029, 9.006], [4.435, 9.946, 9.064], [3.431, 4.065, 3.729], [7.456, 9.41, 1.001], [9.076, 3.236, 5.423], [3.066, 10.448, 1.347], [1.552, 2.826, 2.514], [7.162, 0.774, 6.903], [3.504, 2.359, 0.868], [1.558, 7.474, 5.427], [4.363, 3.885, 9.679], [0.257, 6.961, 3.046], [5.097, 0.215, 5.463], [9.364, 2.697, 9.199], [6.832, 3.619, 8.73], [5.661, 7.697, 9.053], [9.829, 7.972, 0.841], [3.257, 7.095, 3.235], [6.248, 5.557, 10.344], [5.952, 4.149, 5.181], [3.347, 7.698, 7.134], [8.997, 9.017, 2.989], [2.965, 7.916, 9.779], [10.235, 3.367, 0.964], [9.823, 8.071, 5.234], [5.133, 5.467, 7.825], [2.62, 5.648, 8.573], [5.495, 5.678, 2.539], [7.188, 1.158, 9.321], [9.837, 0.042, 4.886], [7.047, 7.445, 6.883], [9.25, 5.274, 7.188], [3.851, 1.528, 9.116], [3.066, 9.425, 4.24], [1.699, 1.401, 7.549], [7.478, 6.799, 4.483], [0.658, 3.631, 6.763], [1.182, 6.226, 0.667], [1.694, 3.175, 9.827], [1.714, 9.695, 7.468], [1.788, 2.149, 4.93], [0.17, 7.325, 7.948], [7.386, 9.436, 8.643], [7.532, 6.943, 1.746], [1.474, 10.665, 9.685], [5.12, 7.871, 5.148]], "Si": [[0.196, 6.987, 4.654], [1.919, 2.631, 6.494], [9.723, 6.264, 8.429], [6.679, 7.88, 5.371], [4.304, 10.509, 4.095], [0.535, 7.397, 1.514], [5.899, 9.699, 1.441], [3.676, 6.108, 7.436], [7.829, 2.727, 9.647], [7.14, 7.847, 8.4], [9.032, 9.334, 4.576], [0.237, 2.18, 1.9], [8.451, 8.304, 1.651], [4.465, 8.456, 9.829], [4.093, 1.033, 1.611], [7.938, 0.164, 8.152], [10.051, 4.397, 6.113], [3.241, 2.819, 10.012], [2.688, 2.552, 3.625], [6.742, 0.33, 5.37], [5.665, 4.678, 9.156]]}}, "run_times": ["melt and quench on the learned potential PET-MAD-S 1.6 (with VASP's single points, to correct its pressure), 6 runs (100 to 105 atoms): 2,921 to 9,034 s each on 4 vCPUs (AMD EPYC, Intel Xeon).", "r²SCAN+rVV10 relaxation in VASP, 6 runs (100 to 105 atoms): 191 to 633 s each on 16 vCPUs (AMD EPYC, Intel Xeon).", "r²SCAN response to a field in VASP, 4 runs (100 to 105 atoms): 452 to 1,020 s each on 16 vCPUs (AMD EPYC, Intel Xeon).", "r²SCAN+rVV10 force constants in VASP, 4 runs (100 to 105 atoms): 398 to 772 s each on 16 vCPUs (AMD EPYC, Intel Xeon).", "r²SCAN+rVV10 elastic constants in VASP, 6 runs (100 to 105 atoms): 621 to 1,071 s each on 16 vCPUs (AMD EPYC, Intel Xeon).", "HSE06 levels in VASP, 4 runs (100 to 105 atoms): 86 to 143 s each on 16 vCPUs (AMD EPYC, Intel Xeon).", "r²SCAN optical spectrum in VASP, 4 runs (100 to 105 atoms): 344 to 538 s each on 16 vCPUs (AMD EPYC, Intel Xeon)."]}